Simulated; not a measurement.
{"formula": "WCo2Ir", "space_group": "Cmcm", "property": "magnetic moments under pressure", "method": {"name": "r²SCAN, from cells of slightly less and more volume with the shape and atoms relaxed, at 0 K", "program": "dft", "known_error": "In our tests of r²SCAN on three strongly magnetic metals, the net moment's fall with pressure was within 12% of the measured one in two of them, but three times too small in YFe₂, and in 29 crystals whose d ln m/d ln V was 1 or more, another meta-GGA found no magnetic order in half, and typically differed by a factor of two in the rest."}, "notes": ["The values leave out spin–orbit coupling.", "The remaining notes are on the crystal's structure and ground state.", "r²SCAN puts the magnetic metals Cr, Fe and Co too low in energy beside many of their compounds, so one that has been made can seem unstable, most of all where that element is among its competing phases.", "r²SCAN can give a metal moments that are too large, or that the real one lacks, and can choose the wrong order."], "values": {"log_moment_slope_with_log_volume": 2.47, "hydrostatic_bulk_modulus_GPa": 283}, "structure": {"cell": {"a": 5.338, "b": 8.964, "c": 4.22}, "sites": [["W", "4c", 0, 0.1634, 0.25], ["Co", "8g", 0.2447, 0.921, 0.25], ["Ir", "4c", 0, 0.6617, 0.25]], "relaxed_in": "r²SCAN", "starting_structure": "a calculated one from the Open Quantum Materials Database"}, "ground_state": {"method": "r²SCAN", "program": "dft", "energy_above_hull_meV_per_atom": 51, "magnetic_order": "antiferromagnetic"}, "notes_on_the_results": {"notes": ["With 2% less and more volume (steps of 0.02 in ln V), and the shape and atoms relaxed, in the same magnetic order, the pressure changes by +5.93 and −5.38 GPa, which is a bulk modulus of 283 GPa. Each 1% of volume changes a by 0.32%, b by 0.34% and c by 0.34%.", "The integral of the spin density's size, which is 0.77 μB per atom, changes by −5.00% when squeezed and by +4.86% when stretched, so d ln m/d ln V is 2.47."]}, "run_times": {"this_property": ["r²SCAN relaxation in a fixed cell, 6 runs (16 atoms, 432 k-points, spin-polarised): from 25 s to 66 s (both of those: 2 steps) on 16 vCPUs, summing to 4.0 min."]}}